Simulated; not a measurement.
{"formula": "ZnMnTa2O8", "space_group": "C2", "property": "orbital make-up of the electronic states", "method": {"name": "r²SCAN+U (U = 1.7 eV on Mn), with Löwdin's projections of the states", "program": "our DFT code", "known_error": "In our tests on eleven compounds of Cr to Ni, VASP's U, which acts on other orbitals than our DFT code's, gave the d states 1 to 9 points more of the valence edge, in one made the lowest empty state another band's, and moved the d states' centre up by up to 0.4 eV and the anion's p down by up to 0.6 in the five where those were compared, while another choice of orbitals often changes a share by 10 to 60% of itself."}, "notes": ["Our DFT code projects the states on free atoms' orbitals, made orthogonal by Löwdin's method, and our own script averages over energy, so counts and shares are approximate.", "A shell's centre is the mean energy of the middle 80% of its filled states, over all its element's atoms, and its marks are the means around their 10% and 90% points. Its count includes its share of the bonds, so a formally empty shell has one too.", "What a shell has below the lowest energy that is counted, as in the 2s bands of N, O and F, is left out, so its count can be short.", "In our tests against measurement (in arXiv:1505.05245 and arXiv:2007.11150), r²SCAN put the d states of Zn and Cd 1.6 to 3.2 eV too high.", "Energies are from the valence-band top, and states are counted down to −12 eV, or −17 for Zn 3d. A shell may have gaps between its marks, so its centre is a mean and needn't be a level. Weight in a distant band can pull a mark far out, and the centre too.", "The U lowers the filled states of the shell that it acts on and raises the empty ones, so these figures depend on its size.", "The shares of the highest filled and the lowest empty state are means over any states that are degenerate with them. Those within 0.3 eV can differ, since a flatter band nearby can outweigh that state.", "The rest of the states lies in shells that aren't named, such as most elements' outer s, or in no orbital, as between the atoms. Most metals' empty p shells aren't projected on, so their neighbours' counts and shares take in part of that weight.", "These states are calculated without spin–orbit coupling, which would split Ta 5d.", "The remaining notes are on the crystal's structure and ground state.", "In our tests on oxides, the gap in r²SCAN with a U missed measured ones by 0.5 eV on average, and was about as often too wide as too narrow.", "r²SCAN+U can choose the wrong magnetic order, or give one to a crystal that really has none."], "caution": "The crystal's structure or ground state is in some doubt; see the notes after the results.", "values": {"filled_shells": {"Zn 3d": {"electrons_per_atom": 9.9, "centre_eV": -4.14, "lower_mark_eV": -5.1, "upper_mark_eV": -2.0}, "Mn 3d": {"electrons_per_atom": 4.8, "centre_eV": -4.09, "lower_mark_eV": -6.1, "upper_mark_eV": -1.4}, "Ta 5d": {"electrons_per_atom": 2.3, "centre_eV": -3.74, "lower_mark_eV": -5.7, "upper_mark_eV": -1.3}, "O 2p": {"electrons_per_atom": 4.9, "centre_eV": -2.69, "lower_mark_eV": -5.4, "upper_mark_eV": -0.6}}, "shares_within_0.3_eV_of_the_valence_band_top_percent": {"O 2p": 87, "Mn 3d": 5, "Zn 3d": 5, "Ta 5d": 2, "the rest": 2}, "shares_within_0.3_eV_of_the_conduction_band_bottom_percent": {"Mn 3d": 52, "O 2p": 32, "Ta 5d": 7, "the rest": 9}, "shares_of_the_highest_filled_state_percent": {"O 2p": 86, "Zn 3d": 6, "Mn 3d": 4, "Ta 5d": 2, "the rest": 2}, "shares_of_the_lowest_empty_state_percent": {"Mn 3d": 54, "O 2p": 32, "Ta 5d": 5, "the rest": 9}, "other_spins_edge_below_the_valence_band_top_eV": 0.09, "other_spins_edge_above_the_conduction_band_bottom_eV": 1.0, "top_and_bottom_have_opposite_spins": false}, "structure": {"cell": {"a": 19.65, "b": 5.599, "c": 4.931, "beta": 105.39}, "sites": [["Zn", "4c", 0.242, 0, 0.2231], ["Mn", "2a", 0, 0.9615, 0], ["Mn", "2b", 0, 0.6627, 0.5], ["Ta", "4c", 0.1248, 0.5047, 0.103], ["Ta", "4c", 0.1214, 0.123, 0.5951], ["O", "4c", 0.0543, 0.7081, 0.2311], ["O", "4c", 0.0539, 0.9176, 0.733], ["O", "4c", 0.0594, 0.188, 0.2158], ["O", "4c", 0.0606, 0.4441, 0.72], ["O", "4c", 0.1694, 0.416, 0.4886], ["O", "4c", 0.1694, 0.2137, 0.9844], ["O", "4c", 0.1874, 0.9359, 0.516], ["O", "4c", 0.1926, 0.6946, 1.028]], "relaxed_in": "r²SCAN+U (U = 1.7 eV on Mn)", "starting_structure": "a calculated one from the Materials Project"}, "ground_state": {"method": "r²SCAN+U", "program": "our DFT code", "energy_above_hull_meV_per_atom": 70, "magnetic_order": "ferromagnetic", "kind_of_order_is_decided_in_this_method": false}, "notes_on_the_results": {"notes": ["The remaining notes are on the crystal's structure and ground state.", "The crystal's relaxation moved far from the starting structure.", "The magnetic order is undecided, since the lowest states are too close to rank with confidence.", "The gap depends on the order: in r²SCAN+U and on the same k-points, another state, with opposed spins and no net moment, has a gap that is 0.08 eV wider."]}, "run_times": {"this_property": ["Our DFT code, r²SCAN+U single point with density of states (24 atoms, 150 k-points, 1,452-point k-mesh for the density of states, spin-polarised): 5.4 min on 16 vCPUs (AMD EPYC)."]}}